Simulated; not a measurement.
{"series": "Core levels after adsorption of the compounds MF6 on bare AlN(10-10)", "what_changes": "the central atom M", "about": "These values are gathered from the members' own records, and the series may have further members that aren't given here. A pair of members is compared in the methods that have both. The methods disagree on it if two put it in opposite orders, each by more than any stated margin, and it's otherwise too close to tell if one is within that margin. Signs are counted likewise. A percentage is null where the mean size is within the margin. Agreement between methods doesn't show that they're right.", "quantities": [{"quantity": "shift from the substrate's own line, of a surface atom that the species has changed, in eV", "methods_and_checks": ["Plane-wave PAW DFT in VASP 6.6.1, as the difference of total energies with and without a core hole, corrected on a surface for the hole's periodic images. Each functional takes the same structure, which r²SCAN+rVV10 in our DFT code relaxed, mostly from a learned potential's proposal. Each element's binding energies are tied to one measured line, so the functionals' agreement on their size shows little, and it's their changes between members that test them. The runs have a frozen core, and on our test molecules r²SCAN's 2p shifts of Al, Si, P and S were on average 6 to 7% larger than all-electron PySCF's, by up to 0.6 eV, and some metals' were off by as large a share or more. A small shift whose initial- and final-state parts nearly cancel can be off by a larger one. A member with unlike atoms of an element gives the sort that its note names. Unless the quantity names an element, that atom can be of another element from one member to the next, as the one that binds comes first. Outside metals each face has its own zero, its vacuum level, so a change of binding energy between faces includes that of their potentials, and spectra wouldn't show it as it stands. Members can differ in their site and coverage, and their own records have the known errors."], "members": [{"member": "SF6", "note": "2p3/2 of surface Al bonded to 3 N, and to F of the species; its sort is unchecked against measurements", "r²SCAN": 0.9, "HSE06": 0.98, "PBEsol": 0.85}, {"member": "WF6", "note": "2p3/2 of surface Al bonded to 3 N, and to F of the species; the mean of 2 at 0.87 and 1 at 1.71 in r²SCAN; its own record has a doubt; its sort is unchecked against measurements", "r²SCAN": 1.15, "HSE06": 1.21, "PBEsol": 1.08}], "agreement": {"margin": 0.1, "all methods": {"on_each_member's_sign": {"agree": 2, "disagree": 0}, "on_each_pair's_order": {"agree": 1, "disagree": 0}}, "HSE06 against r²SCAN": {"on_each_member's_sign": {"agree": 2, "disagree": 0}, "on_each_pair's_order": {"agree": 1, "disagree": 0}, "mean_difference": 0.07, "mean_absolute_difference_as_percent_of_the_mean_size": 6.8, "mean_absolute_difference_in_changes_between_members_as_percent_of_their_mean_size": 8.0}, "PBEsol against r²SCAN": {"on_each_member's_sign": {"agree": 2, "disagree": 0}, "on_each_pair's_order": {"agree": 1, "disagree": 0}, "mean_difference": -0.06, "mean_absolute_difference_as_percent_of_the_mean_size": 5.9, "mean_absolute_difference_in_changes_between_members_as_percent_of_their_mean_size": 8.0}}}]}